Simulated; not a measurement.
{"title": "Mo dissolved in ZrN", "series": ["Guests in ZrN, between the sites", "Guests in ZrN, on the Zr site", "Mo in conducting nitrides, between the sites", "Mo in conducting nitrides, on a metal's site"], "method": "Plane-wave PAW DFT in our DFT code, in a neutral periodic cell of the ideal crystal, of fixed size, at 0 K, with no zero-point energy or spin–orbit coupling. The learned potential PET-OMat-S 1.0 proposed starting structures, and gives none of the values. r²SCAN relaxed them with quicker settings: a 2×2×2 k-mesh, a smearing of 0.2 eV, coarser grids, larger cores for a host's late metals, and plane waves that fade out around 390 eV. r²SCAN's energies are single points at those structures, on a 6×6×6 mesh (interpolated from a coarser one) with that cutoff at 510 eV and a search for lower electronic and magnetic states, and are extrapolated from a smearing of 0.1 eV to none. PBEsol, RPBE and optB86b-vdW gave single points on the coarse mesh, with spin only where r²SCAN has moments and with those structures stretched to each one's own lattice, and take r²SCAN's correction for the mesh.", "definitions": "A solution energy is that of putting one guest atom in the crystal, and is positive where that costs energy. The guest comes from body-centred cubic Mo. A removed host atom goes to a reservoir at either of two limits. Each is where the host meets that pure element (hexagonal close-packed Zr; N₂ gas) or, if that comes first, where the other element's vacancies cost nothing. Each method has its own limits, which are named as in r²SCAN. These are outer bounds, which ignore antisites, the host's other compounds and any that the guest would form. A relaxation volume is by how much the defect would swell a free crystal, from the cell's pressure. The strain energy is roughly what that swelling would take off the solution energy, and hasn't been taken off. A route's highest saddle includes the making of any vacancy, and so is its activation energy in equilibrium, along its easiest direction. Routes and sites that aren't listed aren't compared, and may be lower.", "known_errors": "These solution energies haven't been checked against measurements. Interstitials' barriers in compounds haven't been checked against measurements. In compounds, activation energies were on average 51% off the measured ones, and 9 of 10 were too high. That misses our mark for the values. In tests, a final mesh 1.6 times as dense moved 9 solution energies by 0.03 eV on average (0.9% of their size, and 0.06 eV at most). Cells of twice the size moved 15 solution energies by 0.05 eV on average (1.4% of their size, and 0.19 eV at most). VASP in our DFT code's place moved 9 solution energies by 0.01 eV on average (0.3% of their size, and 0.03 eV at most).", "host": {"name": "ZrN", "structure": "rock salt", "space_group": "Fm-3m (225)", "r²SCAN lattice constants, Å": [4.586, 4.586, 4.586], "r²SCAN bulk modulus, GPa": 262, "supercell": "128 sites, at least 12.97 Å from their images", "formation energy, eV per atom": {"r²SCAN": -1.94, "PBEsol": -1.94, "RPBE": -1.54, "optB86b-vdW": -1.95}, "r²SCAN mean Bader charges, e": {"Zr": 1.98, "N": -1.98}, "r²SCAN chemical potentials, in eV from the pure elements'": {"Zr-rich (where N vacancies cost nothing)": {"Zr": -0.4, "N": -3.48}, "N-rich (where Zr vacancies cost nothing)": {"Zr": -2.62, "N": -1.26}}}, "sites": {"on the Zr site": {"solution energy, eV": {"against pure Zr": {"r²SCAN": 3.21, "PBEsol": 3.2, "RPBE": 3.06, "optB86b-vdW": 3.16}, "Zr-rich (where N vacancies cost nothing)": {"r²SCAN": 2.81, "PBEsol": 2.73, "RPBE": 2.61, "optB86b-vdW": 2.76}, "N-rich (where Zr vacancies cost nothing)": {"r²SCAN": 0.59, "PBEsol": -0.24, "RPBE": 0.64, "optB86b-vdW": -0.05}}, "agreement": "r²SCAN, PBEsol, RPBE and optB86b-vdW put its value against pure Zr from 3.06 to 3.21 eV, a spread of 5% of r²SCAN's value.", "in r²SCAN": {"guest's nearest atoms' distances, Å": {"N": [2.32, 2.32, 2.32, 2.32, 2.32, 2.32]}, "guest's Bader charge, e": 1.12, "guest's Bader volume, Å³": 14.0, "guest's moment, μB": 0.0, "relaxation volume, Å³": -3.8, "those distances in the perfect crystal, Å": {"N": [2.29, 2.29, 2.29, 2.29, 2.29, 2.29]}, "guest's distance from the site, Å": 0.0, "largest move of a host atom, Å": 0.04, "strain energy of the fixed cell, eV": 0.01, "atoms around the guest (x y z from it, Å)": "N -2.32 0.00 0.00; N 0.00 0.00 -2.32; N 0.01 2.32 0.00; N 0.00 -2.32 0.00; N 0.01 0.00 2.32; N 2.32 0.00 0.00; Zr -2.26 0.00 -2.26; Zr -2.26 2.26 0.00; Zr -2.26 -2.26 0.00; Zr 0.00 2.26 -2.26; Zr 0.00 -2.26 -2.26; Zr -2.26 0.00 2.27; Zr 0.00 2.26 2.26; Zr 2.27 2.26 0.00; Zr 2.27 0.00 -2.26; Zr 0.00 -2.26 2.27; Zr 2.27 0.00 2.26; Zr 2.27 -2.26 0.00"}}, "added, as an interstitial": {"solution energy, eV": {"r²SCAN": 9.73, "PBEsol": 9.79, "RPBE": 9.29, "optB86b-vdW": 9.65}, "agreement": "r²SCAN, PBEsol, RPBE and optB86b-vdW put it from 9.29 to 9.79 eV, a spread of 5% of r²SCAN's value.", "in r²SCAN": {"form": "The guest lies off the sites, 1.14 Å from the nearest. Empty or shared site: Zr (1.1 Å from the guest). An atom of Zr (2.2 Å from the guest) lies off the sites, 2.1 Å from an atom of N.", "guest's nearest atoms' distances, Å": {"N": [2.04, 2.04, 2.04], "Zr": [2.22, 2.59, 2.59, 2.59]}, "guest's Bader charge, e": 0.37, "guest's Bader volume, Å³": 13.9, "guest's moment, μB": 0.0, "relaxation volume, Å³": 24.9, "atoms around the guest (x y z from it, Å)": "N -1.85 0.61 0.61; N 0.61 -1.85 0.61; N 0.61 0.61 -1.85; Zr 1.28 1.28 1.28; Zr -1.77 -1.77 0.67; Zr -1.77 0.67 -1.77; Zr 0.67 -1.77 -1.77; N -1.71 -1.71 -1.71; N 0.71 3.22 0.71; N 0.71 0.71 3.22; N 3.22 0.71 0.71; Zr -1.59 2.90 0.65; Zr -1.59 0.65 2.90; Zr 0.65 -1.59 2.90; Zr 0.65 2.90 -1.59; Zr 2.91 0.65 -1.59; Zr 2.91 -1.59 0.65", "strain energy of the fixed cell, eV": 0.33}}}, "compared": {"Zr-rich (where N vacancies cost nothing)": {"lowest of these sites": {"r²SCAN": "Zr site", "PBEsol": "Zr site", "RPBE": "Zr site", "optB86b-vdW": "Zr site"}, "each route's highest saddle over the guest on its lowest site, eV": {"as an interstitial": {"r²SCAN": 8.36, "PBEsol": 8.59, "RPBE": 8.09, "optB86b-vdW": 8.34}, "by Zr vacancies": {"r²SCAN": 6.0, "PBEsol": 6.91, "RPBE": 5.48, "optB86b-vdW": 6.66}}, "lowest of these routes": {"r²SCAN": "by Zr vacancies", "PBEsol": "by Zr vacancies", "RPBE": "by Zr vacancies", "optB86b-vdW": "by Zr vacancies"}}, "N-rich (where Zr vacancies cost nothing)": {"lowest of these sites": {"r²SCAN": "Zr site", "PBEsol": "Zr site", "RPBE": "Zr site", "optB86b-vdW": "Zr site"}, "each route's highest saddle over the guest on its lowest site, or in a pair with a vacancy where that lies lower, eV": {"as an interstitial": {"r²SCAN": 10.72, "PBEsol": 11.74, "RPBE": 10.22, "optB86b-vdW": 11.32}, "by Zr vacancies": {"r²SCAN": 3.93, "PBEsol": 4.12, "RPBE": 3.68, "optB86b-vdW": 4.01}}, "such a pair's depth under the lowest site, with its vacancy paid for and with no clusters, eV": {"on Zr sites": {"r²SCAN": 0.15, "PBEsol": 0.18, "RPBE": 0.17, "optB86b-vdW": 0.17}}, "lowest of these routes": {"r²SCAN": "by Zr vacancies", "PBEsol": "by Zr vacancies", "RPBE": "by Zr vacancies", "optB86b-vdW": "by Zr vacancies"}}}, "run_times": ["r²SCAN relaxation of the perfect supercell, in our DFT code (128 atoms): 57 s on 16 vCPUs (AMD EPYC).", "r²SCAN single points at the full cutoff, on the fine mesh with a search for lower electronic states, and on the coarse mesh, in our DFT code, 4 runs (128 to 129 atoms): 1,027 to 2,521 s each on 16 vCPUs (AMD EPYC, Intel Xeon).", "single points in PBEsol, RPBE, optB86b-vdW, in our DFT code, 3 runs (128 to 129 atoms): 121 to 487 s each on 8 vCPUs (AMD EPYC).", "relaxations of a reference crystal or molecule in each functional, in our DFT code, 8 runs (1 to 2 atoms): 6 to 15 s each on 8 vCPUs (AMD EPYC).", "a search for single sites' forms with the learned potential PET-OMat-S 1.0, which only proposes structures (128 atoms): 81 s on 4 vCPUs (AMD EPYC).", "r²SCAN relaxations of one site, in our DFT code (128 atoms): 281 s on 8 vCPUs (AMD EPYC).", "a search for forms and paths with the learned potential PET-OMat-S 1.0, which only proposes structures (129 atoms): 660 s on 8 vCPUs (AMD EPYC).", "a stretch of the search for the lowest path, which is many r²SCAN relaxations and elastic bands, in our DFT code, 2 runs (129 atoms): 2 to 3,024 s each on 16 vCPUs (AMD EPYC).", "single points in HSE06, in our DFT code (129 atoms): 54 s on one H200."]}